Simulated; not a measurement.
{"formula": "Sm2Be2GeO7", "space_group": "P-42_1m", "property": "Bader charges", "method": {"name": "r²SCAN, with Bader's analysis of the density", "program": "our DFT code", "known_error": "In our tests on ten compounds of lanthanides with 4f in the core, our DFT code's charge on the lanthanide was 0.03 to 0.08 e higher than VASP's, and no other element's differed by more."}, "notes": ["Sites are numbered by element in the order of the structure's list, and are given only where an element's atoms differ by 0.05 e or more.", "A Bader charge is not an oxidation state: in a salt it's usually smaller, and in an alloy it also counts how the atoms share the space.", "Our own script averages the atoms' charges, and gives any maximum of the density on a bond between two like atoms of a non-metal or metalloid to those atoms.", "The remaining notes are on the crystal's structure and ground state.", "Sm is calculated as trivalent, with its 4f electrons held in the core, so their moment and levels are left out. Its PAW file is pslibrary's, regenerated with an added f projector that was set by agreement with VASP.", "Sm's empty 4f level may really lie below the conduction band, and narrow the gap.", "The gap in r²SCAN is usually too narrow, unless a real 4f level lies inside it."], "structure": {"cell": {"a": 7.504, "c": 4.849}, "sites": [["Sm", "4e", 0.1589, 0.6589, 0.4955], ["Be", "4e", 0.3659, 0.8659, 0.0434], ["Ge", "2a", 0, 0, 0], ["O", "2c", 0, 0.5, 0.8239], ["O", "4e", 0.358, 0.858, 0.7183], ["O", "8f", 0.0789, 0.1724, 0.7911]], "relaxed_in": "r²SCAN", "starting_structure": "a measured one from the Crystallography Open Database"}, "values": {"mean_charges_e": {"Sm": 2.25, "Be": 1.75, "Ge": 2.48, "O": -1.5}, "charges_of_unlike_sites_e": {"O1": -1.6, "O2": -1.54, "O3": -1.45}, "mean_basin_volumes_Å3": {"Sm": 15.1, "Be": 1.4, "Ge": 7.2, "O": 13.8}}, "ground_state": {"method": "r²SCAN", "program": "our DFT code", "energy_above_hull_meV_per_atom": 0, "magnetic_order_without_4f_moments": "none"}, "run_times": {"this_property": ["Our DFT code, r²SCAN single point with Bader charges (24 atoms, 144 k-points): 42 s on 4 vCPUs (AMD EPYC)."]}}